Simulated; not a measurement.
{"formula": "K2EuWO4(PO4)", "space_group": "Ibca", "property": "refractive index and optical absorption", "method": {"name": "r²SCAN by independent particles, moved to HSE06's gap, without excitons, local fields, phonons or spin–orbit coupling", "program": "dft", "known_error": "We have no test on magnets, and in our tests on 54 other crystals with direct gaps over 1.2 eV, it missed the refractive index measured below the gap by 3% on average."}, "notes": ["Spin–orbit coupling, which is left out, splits a partly filled f shell, and may change the gap and this spectrum markedly.", "The onsets share the error of HSE06's gap. We have no test on trivalent europium, whose empty 4f level may set the gap, and in our tests on three chalcogenides of divalent europium, whose gaps start from 4f levels, HSE06 was 1 to 1.5 eV narrower than the measured gap.", "Coordinates of k are in the reciprocal axes of the conventional cell.", "The remaining notes are on the crystal's structure and ground state.", "r²SCAN puts Eu's filled 4f levels too high, which narrows the gap of a compound of divalent Eu or closes it, and its volume can be 5% too small. It also binds trivalent Eu too weakly, by about 0.6 eV for each Eu atom beyond its usual error, in our test against measurement.", "Beside the open 4f shell of trivalent Ce, Eu or Yb, the gap in r²SCAN usually opens at the 4f levels, and was 4 to 8 times too narrow in our tests on five oxides.", "r²SCAN can choose the wrong magnetic order, or give one to a crystal that really has none."], "caution": "Some of these results are doubtful; see the notes after them.", "values": {"refractive_index_at_long_wavelengths": 1.66, "electronic_permittivity": 2.75, "refractive_index_at_589_nm": 1.68, "refractive_index_at_589_nm_by_polarisation": {"along a": 1.66, "along b": 1.73, "along c": 1.65}, "birefringence_at_long_wavelengths": 0.057, "birefringence_at_589_nm": 0.072, "abbe_number": 36, "onset_of_direct_absorption_at_1_per_μm_eV": 3.55, "onset_above_band_gap_eV": 0.01, "onset_of_direct_absorption_at_10_per_μm_eV": 3.75, "direct_absorption_at_589_nm_per_μm": 0, "efficiency_of_an_ideal_solar_cell_0.5_μm_thick_by_direct_absorption_percent": 1.0}, "structure": {"cell": {"a": 7.006, "b": 12.322, "c": 19.738}, "sites": [["K", "16f", 0.0341, 0.0775, 0.1562], ["Eu", "8d", 0.25, 0.3279, 0], ["W", "8e", 0, 0.25, 0.3322], ["P", "8d", 0.25, 0.0731, 0], ["O", "16f", 0.065, 0.1371, 0.7819], ["O", "16f", 0.0807, 0.1517, 0.0117], ["O", "16f", 0.2025, 0.215, 0.3835], ["O", "16f", 0.2204, 0.0011, 0.5613]], "relaxed_in": "r²SCAN", "starting_structure": "a measured one from the Crystallography Open Database"}, "ground_state": {"method": "r²SCAN", "program": "dft", "energy_above_hull_meV_per_atom": 0, "magnetic_order": "ferromagnetic", "kind_of_order_is_decided_in_this_method": false}, "notes_on_the_results": {"notes": ["Every transition is moved up by 2.84 eV, which makes the least direct gap 3.54 eV, as in HSE06. That is also its band gap.", "The transition across r²SCAN's least direct gap, at the zone-boundary point k = (0, 0, 1), is forbidden or nearly so: its Kane energy 2|p|²/m is under 0.01 eV. No transition at that point up to 3.0 eV higher has a mean Kane energy of 1 eV.", "Some polarisation reaches 1 per μm at 3.54 eV, and at 4.33 eV all of them do, a spread of 0.78 eV. By axis, it is first reached at 3.64 eV along a, 3.54 eV along b and 4.33 eV along c.", "Up to 11 eV, the mean ε₂, smoothed by 0.1 eV, has peaks of 0.54 at 3.8 eV, 0.49 at 4.3 eV, 3.5 at 9.0 eV and 2.4 at 10.6 eV.", "The shift exceeds the gap that it corrects, so the strength of the absorption near the edge is uncertain. Where that absorption is strong, the index is uncertain too, even at long wavelengths. In a magnet one shift for all transitions is crude, and those within an ion's own shell, which colour many such crystals, are missing. If p, d or f levels of W form a band edge, spin–orbit coupling mixes them, which can brighten a weak or forbidden transition, though not one that parity forbids, and can shrink the spread between polarisations. r²SCAN misplaces the f levels of Eu, so the transitions from or to them are unreliable.", "The remaining notes are on the crystal's structure and ground state.", "Its Eu has a moment of about 6 μB, which marks it as trivalent, or nearly so. The real trivalent ion has no moment in its ground state, since its orbital moment, which is left out here, cancels its spin. r²SCAN also puts its one empty majority-spin 4f level at or just above the Fermi level, which closes any real gap or makes it far too narrow.", "The magnetic order is undecided, since the lowest states are too close to rank with confidence."]}, "run_times": {"this_property": ["HSE06 single point with band energies (52 atoms, 12 k-points, bands at 6 k-points, spin-polarised): 1.9 min on 32 vCPUs (AMD EPYC).", "r²SCAN single point with independent-particle optics (52 atoms, 48 k-points, 12-point k-mesh for the optics, 456 bands, k·p interpolation between the k-points, spin-polarised): 2.1 min on 16 vCPUs (AMD EPYC).", "r²SCAN single point with independent-particle optics (52 atoms, 48 k-points, 1 k-point for the optics, 137 empty bands, spin-polarised): 5.3 min on 16 vCPUs (AMD EPYC).", "Together these used 3.0 vCPU-hours."]}}